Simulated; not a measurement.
{"formula": "BiSb7Te12", "space_group": "C2/m", "property": "vacancy", "of": {"defect": "Sb vacancy", "site": ["Sb", "4i", 0.3949, 0, 0.1879], "charge": 0}, "method": {"name": "r²SCAN+rVV10 supercell, relaxed in a fixed cell", "program": "dft", "known_error": "In 25 pure metals the vacancy's energy was 0.3 eV from the measured one on average and up to 1.1 eV off, and five vacancies other than O's in compounds with a gap were 0.2 to 1.1 eV too low; no alloy or metallic compound was checked, and of magnetic compounds only two oxides, whose O vacancies were 0.3 and 0.9 eV too high."}, "notes": ["It is in a supercell of 80 atoms that repeats every 13.7 Å.", "In the compound the chemical potential of Sb is at most its element's, and wherever it is lower, the vacancy costs less by as much.", "This functional tends to spread holes that may really be localised, with a distortion and a deep level, and no starting structure was made to localise a single one.", "Only the neutral defect was calculated, though in a crystal with a gap a charged one may cost less.", "An element's sites are numbered in the order in which the structure lists them.", "The values leave out spin–orbit coupling.", "The remaining notes are on the crystal's structure and ground state.", "The ground state's band edges weren't searched for again with spin–orbit coupling, so its gap with that may be too wide. The ground state's two gaps alone don't show whether spin–orbit coupling has inverted the bands.", "Without spin–orbit coupling, the gap in r²SCAN+rVV10 of a compound of Pb, Bi or Po can be far wider than the real one, as it is in PbTe and Bi₂Te₃.", "With spin–orbit coupling a gap in r²SCAN+rVV10 is usually too narrow, unless the bands are inverted, so it needn't be nearer the real one than the gap without."], "caution": "Some of these results are doubtful; see the notes after them.", "values": {"formation_energy_with_its_atom_put_in_its_element_eV": 0.56, "the_same_with_no_atom_moved_eV": 1.18, "element_as": "rhombohedral Sb (space group R-3m)", "change_of_net_moment_muB": null}, "structure": {"cell": {"a": 14.898, "b": 17.192, "c": 11.474, "beta": 115.62}, "sites": [["Bi", "4i", 0.1035, 0, 0.8066], ["Sb", "4i", 0.3949, 0, 0.1879], ["Sb", "8j", 0.1004, 0.2498, 0.8055], ["Sb", "8j", 0.146, 0.375, 0.1919], ["Sb", "8j", 0.1477, 0.1257, 0.1908], ["Te", "2a", 0, 0, 0], ["Te", "2b", 0, 0.5, 0], ["Te", "4g", 0, 0.2499, 0], ["Te", "4i", 0.2198, 0, 0.6411], ["Te", "4i", 0.2852, 0, 0.3531], ["Te", "8j", 0.0341, 0.3754, 0.3547], ["Te", "8j", 0.0393, 0.1284, 0.3591], ["Te", "8j", 0.215, 0.2503, 0.6455], ["Te", "8j", 0.2491, 0.3741, -0.0004]], "relaxed_in": "r²SCAN+rVV10", "starting_structure": "an ordered model of a disordered alloy, made by putting other elements into a structure from the Materials Project or the Crystallography Open Database and relaxing it with the learned potential PET-OMat"}, "ground_state": {"method": "r²SCAN+rVV10", "program": "dft", "energy_above_hull_meV_per_atom": 0, "magnetic_order": "none"}, "notes_on_the_results": {"notes": ["Of the sites that DFT relaxed, the cheapest is Sb1. The energy with no atom moved is rough, since it adds the gain by relaxing as found on the relaxation's coarser k-points.", "Relaxing moves the nearest atoms: 6 Te by 0.03 Å inwards on average.", "It has no moment in this cell, where both spins share an odd number of electrons equally, though a lone vacancy would have at least one unpaired. The crystal's gap in r²SCAN+rVV10 is 0.32 eV, and the vacancy leaves 3.0 holes in the valence band or near it. Electrons or holes crowd the band of so small a cell, and an estimate of that, 0.92 eV, has been taken off the energy. Even so, the vacancy's energy can lie 0.5 eV from a lone one's.", "The final run's finer k-points raised the vacancy's energy by 0.08 eV, which is included. A learned potential (PET-OMat) gave DFT its first guesses, and found no other low minimum by pushing the atoms around this vacancy. 12 further starting structures for DFT, on three of the sites, had a new bond between two of the vacancy's anions. Those gave no clearly lower form. Also relaxed: Sb3, 0.01 eV higher (its largest move is Sb's 0.21 Å); Sb2, 0.03 eV higher (its largest move is Sb's 0.23 Å); Sb4, 0.05 eV higher (its largest move is Sb's 0.22 Å)."]}, "run_times": {"this_property": ["The learned potential PET-OMat, relaxations of a supercell with a vacancy (79 atoms, 4 defect positions): 65 s on 16 vCPUs (Intel Xeon).", "r²SCAN+rVV10 relaxation in a fixed cell, 17 runs (4 k-points): from 67 s (79 atoms, 5 steps) to 2.0 min (79 atoms, 7 steps) on 16 vCPUs (AMD EPYC), summing to 28 min.", "r²SCAN+rVV10 single point, 40 runs (79 atoms): from 32 s (4 k-points) to 3.2 min (18 k-points) on 16 vCPUs (AMD EPYC), summing to 63 min.", "r²SCAN+rVV10 single point, 2 runs (40 atoms): 62 s (2×2×2 k-mesh) and 70 s (36 k-points) on 4 vCPUs (Intel Xeon 6975P-C).", "Together these used 25 vCPU-hours.", "Its runs, timed or not, include those on the perfect crystal, but not any shared ones behind its element's energy."]}}